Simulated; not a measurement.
{"formula": "Zr2Au", "space_group": "C2/m", "property": "Bader charges", "method": {"name": "r²SCAN, with Bader's analysis of the density", "program": "our DFT code", "known_error": "In our tests on over 100 crystals, our DFT code's and VASP's mean charges of an element differed by 0.01 e in the median, and by about 0.3 e at most, in perchlorates, where our DFT code's match a calculation with all the electrons."}, "notes": ["Sites are numbered by element in the order of the structure's list, and are given only where an element's atoms differ by 0.05 e or more.", "A Bader charge is not an oxidation state: in a salt it's usually smaller, and in an alloy it also counts how the atoms share the space.", "Our own script averages the atoms' charges, and gives any maximum of the density on a bond between two like atoms of a non-metal or metalloid to those atoms.", "Electrons between the atoms, as in an electride, count as an atom's unless the density has a maximum there.", "The values leave out spin–orbit coupling."], "structure": {"cell": {"a": 11.86, "b": 3.274, "c": 6.718, "beta": 104.63}, "sites": [["Zr", "4i", 0.1508, 0, 0.0641], ["Zr", "4i", 0.1677, 0, 0.5996], ["Au", "4i", 0.4827, 0, 0.7171]], "relaxed_in": "r²SCAN", "starting_structure": "a calculated one from the Alexandria database"}, "values": {"mean_charges_e": {"Zr": 0.78, "Au": -1.55}, "charges_of_unlike_sites_e": {"Zr1": 0.95, "Zr2": 0.61}, "mean_basin_volumes_Å3": {"Zr": 18.7, "Au": 25.7}}, "ground_state": {"method": "r²SCAN", "program": "our DFT code", "energy_above_hull_meV_per_atom": 0, "magnetic_order": "none"}, "run_times": {"this_property": ["Our DFT code, r²SCAN single point with Bader charges (6 atoms, 768 k-points): 39 s on 4 vCPUs (AMD EPYC)."]}}